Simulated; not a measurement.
{"formula": "Sc4AuGa3", "space_group": "P4/mmm", "property": "orbital make-up of the electronic states", "method": {"name": "r²SCAN, with Löwdin's projections of the states", "program": "our DFT code", "known_error": "In our tests on 61 crystals, our DFT code and VASP agreed within 0.05 eV on a centre and 1 point on a share nine times in ten, but another choice of orbitals often changes a share by 10 to 60% of itself, and typically moves a centre by 0.1 eV, or by 0.3 for an early metal's d and 0.7 for a metal's p."}, "notes": ["Our DFT code projects the states on free atoms' orbitals, made orthogonal by Löwdin's method, and our own script averages over energy, so counts and shares are approximate.", "A shell's centre is the mean energy of the middle 80% of its filled states, over all its element's atoms, and its marks are the means around their 10% and 90% points. Its count includes its share of the bonds, so a formally empty shell has one too.", "Energies are from the Fermi level, and states are counted down to −12 eV, or −17 for Sc 3d, Ga 4s and Ga 4p. A shell may have gaps between its marks, so its centre is a mean and needn't be a level. Weight in a distant band can pull a mark far out, and the centre too.", "Densities of states are of both spins, and are converged to about 5%, except beside narrow peaks and in dips. Those at the Fermi level are averaged over about 0.1 eV, so beside a steep edge they take in its tail.", "The rest of the states lies in shells that aren't named, such as most elements' outer s, or in no orbital, as between the atoms. Most metals' empty p shells aren't projected on, so their neighbours' counts and shares take in part of that weight.", "The d shell of Sc is wide enough to take in part of the neighbours' states, so its weight in the filled states and at the Fermi level can be too high.", "These states are calculated without spin–orbit coupling, which would split Au 5d."], "values": {"filled_shells": {"Sc 3d": {"electrons_per_atom": 1.9, "centre_eV": -2.21, "lower_mark_eV": -6.0, "upper_mark_eV": -0.3}, "Au 5d": {"electrons_per_atom": 9.6, "centre_eV": -5.3, "lower_mark_eV": -6.0, "upper_mark_eV": -4.3}, "Ga 4s": {"electrons_per_atom": 1.2, "centre_eV": -6.82, "lower_mark_eV": -8.6, "upper_mark_eV": -3.4}, "Ga 4p": {"electrons_per_atom": 2.4, "centre_eV": -2.77, "lower_mark_eV": -6.4, "upper_mark_eV": -0.9}}, "states_at_the_fermi_level_per_eV_per_atom": 0.53, "mean_states_per_eV_per_atom_in_ranges_from_the_fermi_level": {"−1.5 to 0 eV": 0.48, "−0.3 to 0 eV": 0.41, "0 to 0.3 eV": 0.77, "0 to 1.5 eV": 1.14}, "shares_at_the_fermi_level_percent": {"Sc 3d": 70, "Ga 4p": 14, "Au 5d": 4, "Ga 4s": 3, "the rest": 10}, "states_at_the_fermi_level_per_eV_per_atom_of_its_element": {"Sc 3d": 0.74, "Au 5d": 0.16, "Ga 4s": 0.038, "Ga 4p": 0.2}}, "structure": {"cell": {"a": 3.376, "c": 13.263}, "sites": [["Sc", "2g", 0, 0, 0.1267], ["Sc", "2g", 0, 0, 0.3761], ["Au", "1c", 0.5, 0.5, 0], ["Ga", "1d", 0.5, 0.5, 0.5], ["Ga", "2h", 0.5, 0.5, 0.2526]], "relaxed_in": "r²SCAN", "starting_structure": "a calculated one from the Alexandria database"}, "ground_state": {"method": "r²SCAN", "program": "our DFT code", "energy_above_hull_meV_per_atom": 40, "magnetic_order": "none"}, "notes_on_the_results": {"notes": ["Within 1.5 eV of the Fermi level the density of states, per eV and atom and averaged over about 0.1 eV, is highest (1.47) at +0.70 eV. Within 1.5 eV of the Fermi level it is lowest (0.38) at −0.25 eV."]}, "run_times": {"this_property": ["Our DFT code, r²SCAN single point with density of states (8 atoms, 363 k-points, 1,805-point k-mesh for the density of states): 12 s on 16 vCPUs (AMD EPYC)."]}}